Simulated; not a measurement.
{"formula": "La2FeIr2", "space_group": "Immm", "property": "magnetic ground state among collinear orders", "method": {"name": "r²SCAN", "program": "dft", "known_error": "On metals of V to Ni other than oxides and halides in our tests, it told rightly whether a magnet has a net moment or is an antiferromagnet in 82 of 96, made strong magnets' net moments 14% too large on average, and gave moments to 13 of 22 that have no magnetic order. Its competing phases and elements may have used any of our builds. Put on one zero, their energies agreed within 0.13 meV per atom in nine of ten, but about one magnetic run in fifty ended in another state."}, "notes": ["The moments are spins alone, and a site's is that within a sphere whose radius is about 0.4 of its atom's shortest bond.", "The values with spin–orbit coupling rest on a further run, with no atom moved and the spins started along c. All the others leave it out.", "r²SCAN puts the magnetic metals Cr, Fe and Co too low in energy beside many of their compounds, so one that has been made can seem unstable, most of all where that element is among its competing phases.", "Plain r²SCAN's moments in the antiferromagnetic metals that we tested were about right where the measured ones are large, but 1 to 2 μB too high where those are about 2 μB or less. Plain r²SCAN also gives moments, small or large, to many metals that have no magnetic order."], "caution": "Some of these results are doubtful; see the notes after them.", "structure": {"cell": {"a": 4.164, "b": 5.902, "c": 8.898}, "sites": [["La", "4i", 0, 0, 0.3039], ["Fe", "2b", 0, 0.5, 0.5], ["Ir", "4g", 0, 0.2464, 0]], "relaxed_in": "r²SCAN", "starting_structure": "a calculated one from the Alexandria database"}, "values": {"magnetic_order": "antiferromagnetic", "kind_of_order_is_decided_in_this_method": true, "net_moment_μB_per_formula_unit": 0.0, "site_moments_μB": {"Fe": [3.08, -3.08]}, "with_spin_orbit": {"sizes_of_spin_moments_μB": {"Fe": 3.06}}, "without_it_on_the_same_k_points": {"sizes_of_spin_moments_μB": {"Fe": 3.08}}, "list_of_orders": [{"order": "the ground state's order (spins opposed in all of the Fe–Fe pairs at 4.18 Å, half at 5.71 Å and all at 5.88 Å)", "energy_meV_per_magnetic_atom": -17.9}, {"order": "spins opposed in all of the Fe–Fe pairs at 4.18 Å, half at 5.71 Å and none at 5.88 Å", "energy_meV_per_magnetic_atom": -4.1}, {"order": "parallel spins", "energy_meV_per_magnetic_atom": 0}, {"order": "spins opposed in none of the Fe–Fe pairs at 4.18 Å, half at 5.71 Å and all at 5.88 Å", "energy_meV_per_magnetic_atom": 3.6}]}, "ground_state": {"method": "r²SCAN", "program": "dft", "energy_above_hull_meV_per_atom": 63}, "notes_on_the_results": {"notes": ["By their coarse meshes of k-points, the list's energies can be several meV off.", "Spins are opposed in all of the Fe–Fe pairs at 4.16 Å and in half at 5.73 Å. The spins form alternating (110) layers, 3.4 Å apart.", "This is the lowest state found from six collinear starts. The list's distances and energies, per Fe, are from rougher runs with fewer k-points, on the structure relaxed from parallel spins. With the two compared states relaxed and with the full k-points, this state lies 16.0 meV per Fe below parallel spins. The list leaves out further states, from +13.9 up."]}}